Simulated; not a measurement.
{"formula": "Y2Ni4InSi3", "space_group": "P-4m2", "property": "electric field gradients and quadrupole couplings", "method": {"name": "r²SCAN", "program": "our DFT code", "known_error": "In our tests on 74 crystals, 83 quadrupole couplings of various elements lay typically 10% from the measured ones, and within 25% four times in five, though small ones can be far off."}, "notes": ["The gradients are for atoms at rest. Vzz is the tensor's principal value of largest size. A coupling is the size of eQVzz/h, for the isotope's tabulated quadrupole moment Q (Stone, IAEA, INDC(NDS)-0833, 2021). A site's number counts its element's sites in the structure's order.", "Spin–orbit coupling is left out, which can move the gradients at and beside In. In our tests it moved some heavy elements' by next to nothing, and Bi's in Bi₂Se₃ by over half."], "caution": "Some of these results are doubtful; see the notes after them.", "values": {"sites": {"Y": {"Vzz_1e21_V_per_m2": 3.79, "asymmetry": 0.42}, "Ni1": {"Vzz_1e21_V_per_m2": -0.17, "asymmetry": 0.0, "isotope": "61Ni", "quadrupole_coupling_size_MHz": 0.661, "highest_NQR_line_MHz": 0.331}, "Ni2": {"Vzz_1e21_V_per_m2": 0.27, "asymmetry": 0.0, "isotope": "61Ni", "quadrupole_coupling_size_MHz": 1.06, "highest_NQR_line_MHz": 0.529}, "Ni3": {"Vzz_1e21_V_per_m2": 0.33, "asymmetry": 0.39, "isotope": "61Ni", "quadrupole_coupling_size_MHz": 1.29, "highest_NQR_line_MHz": 0.664}, "In": {"Vzz_1e21_V_per_m2": -9.69, "asymmetry": 0.0, "Vzz_axis": "along c", "isotope": "115In", "quadrupole_coupling_size_MHz": 181, "highest_NQR_line_MHz": 30.1}, "Si1": {"Vzz_1e21_V_per_m2": -1.6, "asymmetry": 0.0}, "Si2": {"Vzz_1e21_V_per_m2": -0.44, "asymmetry": 0.46}}}, "structure": {"cell": {"a": 4.013, "c": 9.774}, "sites": [["Y", "2g", 0, 0.5, 0.2377], ["Ni", "1a", 0, 0, 0], ["Ni", "1b", 0.5, 0.5, 0], ["Ni", "2g", 0, 0.5, 0.6494], ["In", "1c", 0.5, 0.5, 0.5], ["Si", "1d", 0, 0, 0.5], ["Si", "2g", 0, 0.5, 0.8799]], "relaxed_in": "r²SCAN", "starting_structure": "a guess, made by putting other elements into a known structure and scaling its cell"}, "ground_state": {"method": "r²SCAN", "program": "our DFT code", "energy_above_hull_meV_per_atom": 64, "magnetic_order": "none"}, "notes_on_the_results": {"notes": ["By Löwdin's projections, In's p orbital along the axis of Vzz holds 0.97 electrons, and the two across it 0.74 each on average. These counts move charge from anions to cations, so they compare only between sites with like neighbours, and to about 0.03 electron. In our tests such counts followed large changes of a gradient, but not always those of about 10%.", "The gradient at Ni1, Ni2 and Ni3 is less sure than the known error says. In our repeats of gradients over 0.3 × 10²¹ V/m² that passed our other checks, our DFT code's and VASP's sizes differed by over a quarter at 17 of 48 sites of Ni and 12 of 44 of Ir, against 4% of all others.", "At Y, Ni1, Ni2, Ni3, Si1 and Si2, a coarser mesh of k-points may change the gradient by up to a quarter, or by 0.04 × 10²¹ V/m² where it is small."]}, "run_times": {"this_property": ["Our DFT code, r²SCAN single point with electric field gradients (10 atoms, 2,400 k-points): 36 s on 16 vCPUs (AMD EPYC).", "Our DFT code, r²SCAN single point with electric field gradients (10 atoms, 1,152 k-points): 80 s on 4 vCPUs (AMD EPYC).", "Our DFT code, r²SCAN single point (10 atoms, 576 k-points): 45 s on 4 vCPUs (AMD EPYC).", "Together these used 18 vCPU-minutes."]}}